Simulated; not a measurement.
{"formula": "Sr2Bi2O5", "space_group": "Pnma", "property": "vacancy", "of": {"defect": "O vacancy", "site": ["O", "4c", 0.2582, 0.25, 0.6283], "charge": 0}, "method": {"name": "r²SCAN supercell, relaxed in a fixed cell", "program": "dft", "known_error": "In 25 pure metals the vacancy's energy was 0.3 eV from the measured one on average and up to 1.1 eV off, and O's in twelve oxides 0.8 eV and up to 1.9; no alloy or metallic compound was checked, and of magnetic compounds only two oxides, whose O vacancies were 0.3 and 0.9 eV too high."}, "notes": ["It is in a supercell of 72 atoms that repeats every 9.9 Å.", "In the compound the chemical potential of O is at most its element's, and wherever it is lower, the vacancy costs less by as much.", "Only the neutral defect was calculated, though in a crystal with a gap a charged one may cost less.", "An element's sites are numbered in the order in which the structure lists them.", "The values leave out spin–orbit coupling."], "caution": "The crystal's structure or ground state is in some doubt; see the notes after the results.", "structure": {"cell": {"a": 14.389, "b": 6.184, "c": 7.671}, "sites": [["Sr", "4c", 0.0533, 0.25, 0.1233], ["Sr", "4c", 0.0661, 0.25, 0.6267], ["Bi", "4c", 0.3089, 0.25, 0.3691], ["Bi", "4c", 0.3162, 0.25, 0.8837], ["O", "4c", 0.2582, 0.25, 0.6283], ["O", "8d", 0.0863, 0.5102, 0.3674], ["O", "8d", 0.0928, 0.511, 0.8821]], "relaxed_in": "r²SCAN", "starting_structure": "a calculated one from the Materials Project"}, "values": {"formation_energy_with_its_atom_put_in_its_element_eV": 2.99, "the_same_with_no_atom_moved_eV": 3.44, "element_as": "O₂ molecules", "change_of_net_moment_muB": 0.0}, "ground_state": {"method": "r²SCAN", "program": "dft", "energy_above_hull_meV_per_atom": 0, "magnetic_order": "none"}, "notes_on_the_results": {"notes": ["Of the sites that DFT relaxed, the cheapest is O1.", "Relaxing moves the nearest atoms: 2 Bi by 0.27 Å inwards on average. The only distance that shortens by 0.4 Å or more, to under 3.6 Å, is Bi–Bi, from 3.95 to 3.32 Å.", "The crystal's gap in r²SCAN is 2.67 eV, and the vacancy leaves 2.0 electrons in it, about 1.0 eV above the valence band.", "A learned potential (PET-OMat) gave DFT its first guesses. It also pushed the atoms around this vacancy to look for other minima, and found two low ones. None of those led DFT to a clearly lower form. From the undistorted crystal, DFT reached the same energy. Also relaxed: O2 from its first guess, 0.69 eV higher (its largest move is Bi's 0.19 Å and its highest filled level lies about 1.6 eV above the valence band); O3 from its first guess, 0.77 eV higher (its largest move is Bi's 0.20 Å and its highest filled level lies about 1.6 eV above the valence band); O3 from a pushed guess, 0.85 eV higher (its largest move is O's 2.13 Å, its shortest new contact is O–Sr at 2.53 Å and its highest filled level lies about 1.5 eV above the valence band); O1 from a pushed guess, 0.85 eV higher; O2 from a pushed guess, 0.89 eV higher; O1 from another pushed guess, 0.89 eV higher.", "The remaining notes are on the crystal's structure and ground state.", "Learned potentials relaxed some other structures of this formula and put them higher, and DFT didn't calculate them, so one may still be lower.", "Without spin–orbit coupling, a wide gap in r²SCAN of an oxide of Bi is typically within about 10% of the measured edge of absorption."]}, "run_times": {"this_property": ["The learned potential PET-OMat, relaxations of a supercell with a vacancy (71 atoms, 3 defect positions): 2.0 min on 16 vCPUs (AMD EPYC).", "r²SCAN relaxation in a fixed cell, 9 runs (4 k-points): from 22 s (72 atoms, 5 steps) to 40 s (71 atoms, 9 steps) on 16 vCPUs (AMD EPYC), summing to 5.3 min.", "r²SCAN single point, 19 runs (71 atoms): from 17 s (4 k-points) to 52 s (4 k-points, spin-polarised) on 16 vCPUs (AMD EPYC), summing to 10 min.", "r²SCAN single point, 3 runs: from 18 s (36 atoms, 8 k-points) to 36 s (36 atoms, 32 k-points) on 4 vCPUs (AMD EPYC), summing to 88 s.", "Together these used 4.8 vCPU-hours.", "Its runs, timed or not, include those on the perfect crystal, but not any shared ones behind its element's energy."]}}